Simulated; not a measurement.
{"series": "SiBrCH3* → SiCH3* + Br*, on the clean faces of conductors", "what_changes": "the face", "about": "These values are gathered from the members' own records, and the series may have further members that aren't given here. A pair of members is compared in the methods that have both. The methods disagree on it if two put it in opposite orders, each by more than any stated margin, and it's otherwise too close to tell if one is within that margin. Signs are counted likewise. A percentage is null where the mean size is within the margin. Agreement between methods doesn't show that they're right.", "quantities": [{"quantity": "the reaction's energy, in eV", "methods_and_checks": ["Plane-wave PAW DFT. rev-vdW-DF2 made the structures and vibrations, from starts that learned potentials proposed, and r²SCAN+rVV10, optB88-vdW and RPBE are single points on those structures. optB88-vdW is close kin to rev-vdW-DF2, so their agreement shows little, and RPBE has no dispersion, so it binds large fragments too weakly. A star marks what is adsorbed. Each fragment is alone in its cell on a clean face, where a film that grows is crowded and rough. Energies are electronic, with no zero-point energy unless they say so. Against 9 binding energies of H, O and small molecules on Ru, Rh and Ir, derived from measurements, the mean absolute error was 0.33 eV (29% of the mean size) in rev-vdW-DF2, 0.49 (43%) in r²SCAN+rVV10, 0.33 (29%) in optB88-vdW and 0.29 (25%) in RPBE. In rev-vdW-DF2, all of them were too strong. RPBE's error is mostly that of NH₃ and two alkanes, which it binds too weakly or not at all. In rev-vdW-DF2, 7 differences between them of over 0.2 eV (0.61 on average) were 25% off, and 100% had the right sign. So rev-vdW-DF2 missed our pass mark (0.2 eV and 25%, with differences under 50% off and 85% right in sign). Trends between faces are barely tested. No measured case had a halogen, a precursor or a large ligand, or was on Mo or a compound."], "members": [{"member": "C49-TiSi₂(021)", "rev-vdW-DF2": -0.72, "r²SCAN+rVV10": -0.74, "optB88-vdW": -0.6, "RPBE": -0.57}, {"member": "C54-TiSi₂(111)", "rev-vdW-DF2": 0.0, "r²SCAN+rVV10": 0.07, "optB88-vdW": 0.1, "RPBE": 0.1}, {"member": "C54-TiSi₂(131)", "rev-vdW-DF2": -0.96, "r²SCAN+rVV10": -1.12, "optB88-vdW": -0.97, "RPBE": -1.06}, {"member": "HfSi(210)", "rev-vdW-DF2": 0.14, "r²SCAN+rVV10": 0.13, "optB88-vdW": 0.16, "RPBE": 0.12}, {"member": "Mo(110)", "rev-vdW-DF2": -1.82, "r²SCAN+rVV10": -1.95, "optB88-vdW": -1.79, "RPBE": -1.74}, {"member": "Mo₃Si(110)", "rev-vdW-DF2": -0.08, "r²SCAN+rVV10": -0.12, "optB88-vdW": -0.03, "RPBE": -0.12}, {"member": "Mo₅Si₃(110)", "rev-vdW-DF2": -0.51, "r²SCAN+rVV10": -0.57, "optB88-vdW": -0.46, "RPBE": -0.41}, {"member": "NbSi₂(10-12)", "rev-vdW-DF2": -0.96, "r²SCAN+rVV10": -0.97, "optB88-vdW": -0.85, "RPBE": -0.83}, {"member": "TaSi₂(10-12)", "rev-vdW-DF2": -0.78, "r²SCAN+rVV10": -0.85, "optB88-vdW": -0.64, "RPBE": -0.59}, {"member": "TiSi(210)", "rev-vdW-DF2": 0.14, "r²SCAN+rVV10": 0.19, "optB88-vdW": 0.14, "RPBE": 0.27}, {"member": "W(110)", "rev-vdW-DF2": -4.18, "r²SCAN+rVV10": -4.75, "optB88-vdW": -4.02, "RPBE": -4.26}, {"member": "ZrSi₂(021)", "rev-vdW-DF2": -0.82, "r²SCAN+rVV10": -0.86, "optB88-vdW": -0.73, "RPBE": -0.75}, {"member": "hexagonal MoSi₂(10-11)", "note": "Br* moves an atom of the slab by 0.8 Å, so it doesn't simply lie on the face as that was cut.", "rev-vdW-DF2": -0.55, "r²SCAN+rVV10": -0.67, "optB88-vdW": -0.44, "RPBE": -0.46}, {"member": "tetragonal MoSi₂(110)", "rev-vdW-DF2": -0.55, "r²SCAN+rVV10": -0.67, "optB88-vdW": -0.55, "RPBE": -0.66}, {"member": "tetragonal MoSi₂(112)", "note": "SiCH3* moves distant atoms of the slab by up to 0.42 Å, so its energy may include a change of the face itself.", "rev-vdW-DF2": -0.31, "r²SCAN+rVV10": -0.39, "optB88-vdW": -0.22, "RPBE": -0.42}, {"member": "tetragonal WSi₂(112)", "rev-vdW-DF2": -0.28, "r²SCAN+rVV10": -0.33, "optB88-vdW": -0.27, "RPBE": -0.41}], "agreement": {"margin": 0.05, "all methods but RPBE": {"on_each_member's_sign": {"agree": 14, "disagree": 0, "too_close_to_tell": 2}, "on_each_pair's_order": {"agree": 110, "disagree": 0, "too_close_to_tell": 10}}, "all methods": {"on_each_member's_sign": {"agree": 14, "disagree": 0, "too_close_to_tell": 2}, "on_each_pair's_order": {"agree": 104, "disagree": 2, "too_close_to_tell": 14}}, "r²SCAN+rVV10 against rev-vdW-DF2": {"on_each_member's_sign": {"agree": 15, "disagree": 0, "too_close_to_tell": 1}, "on_each_pair's_order": {"agree": 113, "disagree": 0, "too_close_to_tell": 7}, "mean_difference": -0.085, "mean_absolute_difference_as_percent_of_the_mean_size": 12.5, "mean_absolute_difference_in_changes_between_members_as_percent_of_their_mean_size": 13.5}, "optB88-vdW against rev-vdW-DF2": {"on_each_member's_sign": {"agree": 14, "disagree": 0, "too_close_to_tell": 2}, "on_each_pair's_order": {"agree": 110, "disagree": 0, "too_close_to_tell": 10}, "mean_difference": 0.0669, "mean_absolute_difference_as_percent_of_the_mean_size": 8.5, "mean_absolute_difference_in_changes_between_members_as_percent_of_their_mean_size": 6.7}, "RPBE against rev-vdW-DF2": {"on_each_member's_sign": {"agree": 15, "disagree": 0, "too_close_to_tell": 1}, "on_each_pair's_order": {"agree": 105, "disagree": 2, "too_close_to_tell": 13}, "mean_difference": 0.0281, "mean_absolute_difference_as_percent_of_the_mean_size": 12.7, "mean_absolute_difference_in_changes_between_members_as_percent_of_their_mean_size": 13.1}}}, {"quantity": "the barrier, as the rise from the reactants to the highest of them, the top and the products, in eV", "methods_and_checks": ["Plane-wave PAW DFT. rev-vdW-DF2 made the structures and vibrations, from starts that learned potentials proposed, and r²SCAN+rVV10, optB88-vdW and RPBE are single points on those structures. optB88-vdW is close kin to rev-vdW-DF2, so their agreement shows little, and RPBE has no dispersion, so it binds large fragments too weakly. A star marks what is adsorbed. Each fragment is alone in its cell on a clean face, where a film that grows is crowded and rough. Energies are electronic, with no zero-point energy unless they say so. Against 15 barriers of small molecules on Ru, Rh, Ir and NiAl, derived from measurements (three are those of functionals that match molecular beams, one of them RPBE), the mean absolute error was 0.41 eV (46% of the mean size) in rev-vdW-DF2, 0.50 (55%) in r²SCAN+rVV10, 0.35 (39%) in optB88-vdW and 0.16 (18%) in RPBE. On average rev-vdW-DF2 put the 7 from the gas 0.56 eV (77%) too low, the 5 splittings on the surface 0.29 eV (31%) too low and the 3 recombinations 0.28 eV (22%) too high. In rev-vdW-DF2, 29 differences between them of over 0.2 eV (0.87 on average) were 58% off, and 86% had the right sign. So rev-vdW-DF2 missed our pass mark (0.2 eV and 25%, with differences under 50% off and 85% right in sign). RPBE met it. Trends between faces are barely tested. No measured case had a halogen, a precursor or a large ligand, or was on Mo or a silicide."]}]}